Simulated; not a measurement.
{"formula": "C12H8MnN10", "space_group": "P-1", "property": "lattice thermal conductivity", "of": {"temperature_K": 600}, "method": {"name": "the phonons' Boltzmann equation with three-phonon, four-phonon and isotope scattering but none by spins, and wave-like tunnelling between branches, on forces from r²SCAN+rVV10", "program": "The DFT code, phono3py 4.13 and FourPhonon 1.3, with our own scripts for the force constants", "known_error": "In our tests near 300 K, some in PBEsol, crystals that were too anharmonic for this method or had imaginary modes came out at 0.3 to 4 times the measured value."}, "notes": ["The forces are those of the antiferromagnetic state that was calculated, at 0 K. Heat that the spins carry is left out, and so is their scattering of phonons. That scattering would lower the lattice's part, above all where the spins are disordered. In our test at 300 K, MnF₂, MnO and MnTe, and NiO and Fe₂O₃ with a U, came out at 0.7 to 1.4 times their measured conductivities, but Cr₂O₃ at 3.4 times.", "An element's sites are numbered in the order in which the structure lists them.", "Wavevectors q are in the reciprocal axes of the conventional cell.", "The remaining notes are on the crystal's structure and ground state.", "Without a U, the gap in r²SCAN+rVV10 of a compound with moments on an open d shell can be several times too narrow.", "r²SCAN+rVV10 can choose the wrong magnetic order, or give one to a crystal that really has none."], "caution": "Some of these results are doubtful; see the notes after them.", "structure": {"cell": {"a": 6.256, "b": 7.236, "c": 8.351, "alpha": 86.47, "beta": 68.04, "gamma": 88.79}, "sites": [["Mn", "1a", 0, 0, 0], ["C", "2i", 0.0839, 0.7362, 0.5376], ["C", "2i", 0.1158, 0.2818, 0.4974], ["C", "2i", 0.2373, 0.8937, 0.2628], ["C", "2i", 0.2685, 0.826, 0.4123], ["C", "2i", 0.3015, 0.3707, 0.9254], ["C", "2i", 0.3462, 0.6806, 0.85], ["N", "2i", 0.0406, 0.8742, 0.2389], ["N", "2i", 0.1377, 0.2152, 0.642], ["N", "2i", 0.2169, 0.2329, 1.0017], ["N", "2i", 0.3022, 0.8391, 0.8501], ["N", "2i", 0.415, 0.5115, 0.8333], ["H", "2i", 0.0892, 0.6818, 0.6597], ["H", "2i", 0.2656, 0.3543, 0.4057], ["H", "2i", 0.3725, 0.9685, 0.1591], ["H", "2i", 0.4329, 0.8446, 0.4252]], "relaxed_in": "r²SCAN+rVV10", "starting_structure": "a measured one from the Crystallography Open Database"}, "values": {"conductivity_W_per_m_K": null}, "ground_state": {"method": "r²SCAN+rVV10", "program": "dft", "energy_above_hull_meV_per_atom": 323, "magnetic_order": "antiferromagnetic"}, "notes_on_the_results": {"notes": ["The conductivity isn't settled, since at 600 K the calculated widths of its phonons are on average 64.7% of their frequencies, counting none as over 100%, and we trust this perturbation theory only up to 8%. Without four-phonon scattering, whose calculated rates are unsure once they are so high, the mean width would be 10.7%. The fitted force constants give no imaginary phonon.", "The mesh of phonons is too coarse for it. Much of the heat would pass by tunnelling between modes, which this method overestimates in a crystal of weakly bound layers, chains or molecules. The solution itself came to 4.61 W/(m K), as a mean over directions. That and the figures below may be far off, and count as no values. In our tests, crystals that were too anharmonic mostly came out at 0.4 to 0.9 times their measured conductivities, but CuI at 4 times. The force constants were fitted to the forces in 70 randomly displaced supercells, with Born charges found by perturbation theory with PBEsol+U, on the crystal as relaxed in that, with a U of 3.9 eV on Mn.", "By direction, the solution came to 5.01 W/(m K) along a, 4.04 along b and 4.26 along c, and its principal values are 1.65, 4.65 and 7.53. The lowest lies 40° from b. The lowest isn't settled, since much of it is tunnelling between modes, which this method overestimates across weakly bound layers or chains. The middle principal value, 4.65, may be too high, since 100% of it is tunnelling between modes, which this method overestimates across weakly bound chains or molecules.", "The heat capacity is 2.48 MJ/(m³ K). In displacements as large as classical thermal motion's, the cubic forces are 20% of the harmonic ones. The strongest bonds set that figure, which says little of a loosely held atom. Over all the modes, most of which carry little heat, the phonons' widths are on average 64.7% of their frequencies, and would be 10.7% without four-phonon scattering. Four-phonon collisions make 45% of the scattering of those that carry the heat.", "Half of the heat is carried by phonons below 20 cm⁻¹, and nine tenths below 260, in a spectrum that reaches 3200 and whose widest gap runs from 2289 to 3165. Half is carried by free paths of over 0.67 nm, in modes that hold 0.11% of the heat capacity. Half is carried by phonons that are faster than 2.0 km/s, and half by those that live longer than 0.43 ps. These medians follow whichever modes still carry the heat, so more scattering can raise them.", "By frequency, in steps of 100 cm⁻¹ from zero, the shares of the heat are 75, 7, 9, 1, 0, 1 and 4%, with 2% above 700. By branch, counted from the lowest at each wavevector, the first 6 carry 48, 11, 5, 3, 1 and 1%, and the other 87 together 30%.", "These are the 8 modes with the largest shares of the heat on this mesh of 175 wavevectors, each with its number of equivalent wavevectors, its frequency, speed and lifetime, and their joint share: branch 1 at q = (1/7, 0, 1/5), ×2, 11 cm⁻¹, 2.0 km/s, 4.1 ps, 26.1%; branch 1 at q = (1/7, 0, 0), ×2, 11 cm⁻¹, 1.5 km/s, 3.2 ps, 10.8%; branch 1 at q = (2/7, 0, 1/5), ×2, 20 cm⁻¹, 2.0 km/s, 1.6 ps, 7.6%; branch 2 at q = (0, 1/5, 0), ×2, 20 cm⁻¹, 2.2 km/s, 0.30 ps, 2.8%; branch 2 at q = (0, 1/5, 1/5), ×2, 22 cm⁻¹, 2.1 km/s, 0.43 ps, 2.8%; branch 2 at q = (0, 0, 1/5), ×2, 20 cm⁻¹, 2.2 km/s, 0.31 ps, 2.3%; branch 3 at q = (1/7, 0, 0), ×2, 32 cm⁻¹, 3.9 km/s, 0.10 ps, 2.2%; branch 3 at q = (1/7, 0, 1/5), ×2, 31 cm⁻¹, 2.8 km/s, 0.16 ps, 2.0%. The modes nearest Γ also stand for the longer waves that the mesh misses, so their shares, and those of the lowest frequencies, depend on the mesh. The four-phonon rates are sampled at random, so the lifetime and share of a mode that is scattered mostly that way can be far off.", "It would be 3% higher without four-phonon scattering, the same with one isotope of each element, and the same by relaxation times. Tunnelling between modes gives 100% of it, or 4.6 W/(m K), which is left out of the shares of the heat above. In grains of 100 nm, whose walls scatter every phonon, it is 4.61 W/(m K), or 100% as much. That includes 4.6 W/(m K) of tunnelling, which was calculated again with the walls' scattering added to the modes' widths. Of the heat in those grains, tunnelling aside, half is carried below 20 cm⁻¹ and nine tenths below 260, and the lowest three branches carry 63%. Tunnelling isn't calculated again for the mean values without four-phonon scattering and with one isotope of each element, but is held at 4.6 W/(m K).", "By the fitted force constants, the lowest optical mode at Γ is 43 cm⁻¹, with 77% of its kinetic energy on N (68% on N5) and 17% on C; and the lowest mode of the waves that double the cell, at q = (0, 1/2, 1/2), is 15 cm⁻¹, with 62% of its kinetic energy on N (45% on N5) and 36% on C (12% on C5). Under 40 cm⁻¹ the fit can be off by tens of cm⁻¹, and can hide a weak instability. A mode can be low because its atoms are heavy, so these shares needn't show which atom is held most loosely.", "At 600 K its phonons are strongly damped. Heat then also shifts their frequencies, which is left out, and can change the value by a third or more. The widths and the four-phonon share may be too high, and the conductivity too low, since the crystal has stiff bonds, with phonons up to 3200 cm⁻¹, and where such bonds swing, as in a molecular ion, this method can overstate four-phonon scattering. Hydrogen's zero-point motion is large, and its effect on the force constants is left out. In our test, r²SCAN gave LiH 1.5 times its measured conductivity, and NaH 3 times a pressed pellet's.", "In its harmonic spectrum, by frozen waves, a mode at Γ or on the zone's boundary is too soft, beside the calculation's noise, to be sure of its frequency or that it's real.", "The remaining notes are on the crystal's structure and ground state.", "The crystal's relaxation moved far from the starting structure.", "Its volume ends 10% smaller and its cell's c ends 8% shorter than in the measured structure from which it began. The calculation leaves out thermal and zero-point expansion."]}, "run_times": {"this_property": ["Drawing of randomly displaced supercells: 15 s on 4 vCPUs (AMD EPYC).", "r²SCAN+rVV10 single point, 74 runs (spin-polarised): from 22 s (186 atoms, 3 k-points) to 3.3 min (310 atoms, 2×2×2 k-mesh) on 16 vCPUs (AMD EPYC), summing to 72 min.", "PBEsol+U single point (62 atoms, 18 k-points, spin-polarised): 13 s on 16 vCPUs (AMD EPYC).", "PBEsol+U relaxation, 3 runs (62 atoms, spin-polarised): from 24 s (16 k-points, 2 steps) to 90 s (18 k-points, 22 steps) on 16 vCPUs (AMD EPYC), summing to 2.7 min.", "PBEsol+U single point with band energies, 2 runs (62 atoms, 64 k-points, spin-polarised): 84 s (bands at 70 k-points) and 92 s (bands at 45 k-points) on 16 vCPUs (AMD EPYC).", "PBEsol+U DFPT permittivity and Born charges with their ground state (62 atoms, 24 k-points, further k-points of its own for the field's response, spin-polarised): 93 s on 16 vCPUs (AMD EPYC).", "phono3py and FourPhonon, phonon Boltzmann transport with three-phonon scattering and randomly sampled four-phonon processes, after a fit of force constants to given forces (31 atoms, 175 three-phonon q-points): 29 min on 32 vCPUs (AMD EPYC).", "Together these used 37 vCPU-hours."]}}